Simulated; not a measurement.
{"formula": "YAg3Cl6", "space_group": "R-3", "property": "electric field gradients and quadrupole couplings", "method": {"name": "r²SCAN+rVV10", "program": "dft", "known_error": "In our tests on 74 crystals, 83 quadrupole couplings of various elements lay typically 10% from the measured ones, and within 25% four times in five, though small ones can be far off."}, "notes": ["The gradients are for atoms at rest. Vzz is the tensor's principal value of largest size. A coupling is the size of eQVzz/h, for the isotope's tabulated quadrupole moment Q (Stone, IAEA, INDC(NDS)-0833, 2021). A site's number counts its element's sites in the structure's order.", "The remaining notes are on the crystal's structure and ground state.", "r²SCAN+rVV10 puts Cu's and Ag's filled d levels too high, so such a compound's gap is typically 1 to 2 eV too narrow, and can close."], "caution": "Some of these results are doubtful; see the notes after them.", "values": {"sites": {"Ag1": {"Vzz_1e21_V_per_m2": -0.23, "asymmetry": 0.0}, "Ag2": {"Vzz_1e21_V_per_m2": 3.56, "asymmetry": 0.0}, "Y": {"Vzz_1e21_V_per_m2": -0.76, "asymmetry": 0.0}, "Cl": {"Vzz_1e21_V_per_m2": 3.84, "asymmetry": 0.95, "Vzz_axis": "towards a neighbouring Y", "isotope": "35Cl", "quadrupole_coupling_size_MHz": 7.58, "highest_NQR_line_MHz": 4.32}}}, "structure": {"cell": {"a": 6.8, "c": 18.426}, "sites": [["Ag", "3a", 0, 0, 0], ["Ag", "6c", 0, 0, 0.3062], ["Y", "3b", 0, 0, 0.5], ["Cl", "18f", 0.0116, 0.3619, 0.2508]], "relaxed_in": "r²SCAN+rVV10", "starting_structure": "a calculated one from the Materials Project"}, "ground_state": {"method": "r²SCAN+rVV10", "program": "dft", "energy_above_hull_meV_per_atom": 28, "magnetic_order": "none"}, "notes_on_the_results": {"notes": ["By Löwdin's projections, Cl's p orbital along the axis of Vzz holds 1.80 electrons, and the two across it 1.87 each on average. These counts move charge from anions to cations, so they compare only between sites with like neighbours, and to about 0.03 electron. In our tests an imbalance of under 0.2 electron followed the gradient poorly.", "Where the asymmetry is near 1, Vzz's sign and axis say little."]}, "run_times": {"this_property": ["r²SCAN+rVV10 single point with electric field gradients (10 atoms, 196 k-points): 21 s on 4 vCPUs (Intel Xeon).", "r²SCAN+rVV10 single point (10 atoms, 196 k-points): 29 s on 4 vCPUs (Intel Xeon).", "Together these used 3.3 vCPU-minutes."]}}